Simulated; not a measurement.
{"formula": "ZnSb2Te", "space_group": "R3m", "property": "Pockels effect", "method": {"name": "r²SCAN perturbation theory for χ⁽²⁾, the Raman tensors and the Born charges, and r²SCAN+rVV10 finite displacements for the vibrations at Γ, in a clamped cell at 0 K and at low optical frequency", "program": "The DFT code, with our own scripts for combining those by Veithen, Gonze and Ghosez's formula", "known_error": "The error of these figures isn't known, since our tests against measurement counted no such run."}, "notes": ["The remaining notes are on the crystal's structure and ground state.", "Without spin–orbit coupling, a narrow gap in r²SCAN+rVV10 of a compound of Sb, Te, Hg or Tl can be too wide as well as too narrow."], "caution": "Some of these results are doubtful; see the notes after them.", "structure": {"cell": {"a": 4.241, "c": 23.973}, "sites": [["Zn", "3a", 0, 0, 0], ["Sb", "3a", 0, 0, 0.1126], ["Sb", "3a", 0, 0, 0.8432], ["Te", "3a", 0, 0, 0.6296]], "relaxed_in": "r²SCAN+rVV10", "starting_structure": "a calculated one from the Alexandria database"}, "values": {"largest_r_pm_per_V": null, "largest_n3r_pm_per_V": null, "largest_n3r_over_the_permittivity_along_the_field_pm_per_V": null}, "ground_state": {"method": "r²SCAN+rVV10", "program": "dft", "energy_above_hull_meV_per_atom": 89, "magnetic_order": "none"}, "notes_on_the_results": {"notes": ["This run failed a check, so its figures are only in these notes, as calculated, and aren't given as values. In r²SCAN+rVV10 the gap is only 0.08 eV, under our limit of 0.3 eV, below which a response of third order may be far off. In r²SCAN+rVV10 the least direct gap is only 0.39 eV, under our limit of 0.7 eV, below which a response of third order depends strongly on the gap, and may not be converged. In r²SCAN+rVV10 the gap is only 0.08 eV, under our limit of 0.1 eV, below which the response to a field may not be converged.", "The electrons' response keeps r²SCAN's own gap, which is about 0.9 eV on its k-mesh, though a mesh can miss the band edges. The cell is clamped, as above its acoustic resonances, so the part that a piezoelectric strain adds is left out.", "r in pm/V, with its electrons' and its ions' parts in brackets, and x along a and z along c: r₅₁ = −25.4 (−21.7, −3.71), r₁₃ = −22.8 (−22.8, −0.03), r₂₂ = +20.5 (+16.9, +3.54), r₃₃ = −15.5 (−16.3, +0.79), and symmetry gives the rest.", "The largest coefficient for any polarisation of the light and direction of the field is 42.9 pm/V, for light polarised at θ = 58° from z and φ = 30° from x, and a field at θ = 61° from z and φ = 30° from x. The clamped permittivity along that field is 19.1.", "Of that coefficient, taken as positive, the electrons give +37.9 pm/V and the ions +5.06. The ions' largest parts come from the vibrations at 36 cm⁻¹ (+4.00 pm/V, with its kinetic energy 44% on Sb, 35% on Te and 21% on Zn) and 160 cm⁻¹ (+0.89 pm/V, with 100% on Sb).", "The electrons' refractive index n at low frequency is 3.893 for light polarised across c and 3.986 along it. A field E changes the refractive index n by −n³rE/2.", "The product n³r reaches 2584 pm/V, for about the same light and field as r.", "The ratio of n³r to the clamped permittivity along the field reaches 136 pm/V, for about the same light and field as r.", "Spin–orbit coupling, which this response leaves out, closes the crystal's calculated gap, and if it closes the real one these values don't hold."]}, "run_times": {"this_property": ["r²SCAN DFPT Raman tensors and χ⁽²⁾ with their ground state (4 atoms, 81 k-points, 1,372-point k-mesh for the density and further k-points of its own for the field's response): 9.1 min on 16 vCPUs (Intel Xeon).", "r²SCAN+rVV10 finite-difference Γ-point phonons with their ground state (4 atoms, 392 k-points): 26 s on 16 vCPUs (Intel Xeon).", "r²SCAN DFPT permittivity and Born charges with their ground state (4 atoms, 392 k-points, 5,292-point k-mesh for the density and further k-points of its own for the field's response): 1.8 min on 16 vCPUs (Intel Xeon).", "Together these used 3.0 vCPU-hours."]}}